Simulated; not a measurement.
{"formula": "ZnGaAlSe4", "space_group": "I-4", "property": "relaxed structure and formation energy", "method": {"name": "r²SCAN", "program": "dft", "known_error": "On compounds other than oxides and halides in our tests, it missed measured formation enthalpies by 0.06 eV per atom and volumes by 1.6% on average. Its competing phases and elements may have used any of our builds. Put on one zero, their energies agreed within 0.13 meV per atom in nine of ten, but about one magnetic run in fifty ended in another state."}, "notes": ["A learned potential took the relaxation's first steps, and DFT finished it. No distortion of lower symmetry was looked for, except any that an order of spins or orbitals brings, so the crystal may be unstable against one.", "The hull is built from a list of measured and predicted phases of these elements, in the same method. Most of those were relaxed by a learned potential and then loosely by DFT, which in a few left the potential's cell as it was.", "The gap in r²SCAN is typically 20 to 30% too narrow, by our tests."], "structure": {"cell": {"a": 5.573, "c": 10.901}, "sites": [["Zn", "2a", 0, 0, 0], ["Ga", "2b", 0, 0, 0.5], ["Al", "2c", 0, 0.5, 0.25], ["Se", "8g", 0.2385, 0.2542, 0.6327]], "relaxed_in": "r²SCAN", "before_relaxation": {"source": "a calculated one, made by putting other elements into a structure from the Materials Project or the Crystallography Open Database and relaxing it with the learned potential PET-OMat", "space_group": "I-4", "cell": {"a": 5.632, "c": 11.022}, "sites": [["Zn", "2a", 0, 0, 0], ["Ga", "2b", 0, 0, 0.5], ["Al", "2c", 0, 0.5, 0.25], ["Se", "8g", 0.238, 0.2556, 0.6338]]}}, "values": {"formation_energy_eV_per_atom": -0.88, "energy_above_hull_meV_per_atom": 2, "cohesive_energy_eV_per_atom": 3.45, "band_gap_eV": 2.26, "gap_is_direct": true, "least_direct_gap_eV": 2.26, "density_g_per_cm3": 4.69, "volume_Å3_per_atom": 24.18, "magnetic_order": "none", "dimensions_of_bonding": 3, "is_polar": false, "nearest_neighbours_Å": {"Al–Se": 2.4, "Ga–Se": 2.42, "Zn–Se": 2.47}, "neighbours": {"Zn": "4 Se at 2.47 Å [ZnSe₄ tetrahedron]", "Ga": "4 Se at 2.42 Å [GaSe₄ tetrahedron]", "Al": "4 Se at 2.40 Å [AlSe₄ tetrahedron, angles 106 to 116°]", "Se": "1 Al at 2.40 Å, 1 Ga at 2.42 Å and 1 Zn at 2.47 Å"}, "shortest_distances_of_other_pairs_Å": {"Zn–Al": 3.9, "Ga–Al": 3.9, "Zn–Ga": 3.94}, "lowest_mixture_of_other_formulas": [{"formula": "ZnAl2Se4", "space_group": "I-4", "share_of_atoms": 0.5, "formation_energy_eV_per_atom": -0.991, "structure_is_from": "the Materials Project"}, {"formula": "ZnGa2Se4", "space_group": "I-4", "share_of_atoms": 0.5, "formation_energy_eV_per_atom": -0.772, "structure_is_from": "the Materials Project"}], "energy_above_that_mixture_meV_per_atom": 2}, "notes_on_the_results": {"notes": ["Through its 4 Se, Zn shares corners with 4 Ga and 4 Al. Through its 4 Se, Ga shares corners with 4 Zn and 4 Al. Through its 4 Se, Al shares corners with 4 Zn and 4 Ga.", "The formation energy is relative to hcp Zn, α-Ga, fcc Al and trigonal Se.", "No moments survive from a start with parallel spins.", "The band gap is direct, at Γ."]}, "run_times": {"relaxation_and_ground_state": ["The learned potential PET-MAD, first guess at the structure, which DFT may not use (7 atoms): 10 s on 4 vCPUs (AMD EPYC).", "r²SCAN single point, 2 runs (7 atoms): 13 s (245 k-points) and 15 s (4×4×4 k-mesh, spin-polarised) on 4 vCPUs.", "r²SCAN relaxation (7 atoms, 4×4×4 k-mesh, 3 steps): 7 s on 4 vCPUs (Intel Xeon 6975P-C).", "r²SCAN single point with band energies, 2 runs (7 atoms, 4×4×4 k-mesh): 14 s (bands at 28 k-points) and 19 s (bands at 80 k-points) on 4 vCPUs (Intel Xeon).", "Together these used 5.2 vCPU-minutes."]}}